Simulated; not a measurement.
{"formula": "Pb2ZrTiO6", "space_group": "I4mm", "property": "vacancy", "of": {"defect": "Pb vacancy", "charge": 0}, "method": {"name": "r²SCAN supercell, relaxed in a fixed cell", "program": "dft", "known_error": "In 25 pure metals the vacancy's energy was 0.3 eV from the measured one on average and up to 1.1 eV off, and five vacancies other than O's in compounds with a gap were 0.2 to 1.1 eV too low; no alloy or metallic compound was checked, and of magnetic compounds only two oxides, whose O vacancies were 0.3 and 0.9 eV too high."}, "notes": ["It is in a supercell of 80 atoms that repeats every 11.4 Å.", "In the compound the chemical potential of Pb is at most its element's, and wherever it is lower, the vacancy costs less by as much.", "Only the neutral defect was calculated, though in a crystal with a gap a charged one may cost less.", "The values leave out spin–orbit coupling.", "The remaining notes are on the crystal's structure and ground state.", "The gap in r²SCAN is typically 20 to 30% too narrow, by our tests."], "caution": "Some of these results are doubtful; see the notes after them.", "values": {"formation_energy_with_its_atom_put_in_its_element_eV": 4.33, "the_same_with_no_atom_moved_eV": 5.46, "element_as": "fcc Pb (space group Fm-3m)", "change_of_net_moment_muB": 0.0}, "structure": {"cell": {"a": 5.679, "c": 8.428}, "sites": [["Pb", "4b", 0, 0.5, 0], ["Zr", "2a", 0, 0, 0.2235], ["Ti", "2a", 0, 0, 0.7208], ["O", "2a", 0, 0, 0.4527], ["O", "2a", 0, 0, 0.9351], ["O", "8c", 0.2427, 0.2427, 0.6829]], "relaxed_in": "r²SCAN", "starting_structure": "an ordered model of a disordered alloy, made by putting other elements into a structure from the Materials Project or the Crystallography Open Database and relaxing it with the learned potential PET-OMat"}, "ground_state": {"method": "r²SCAN", "program": "dft", "energy_above_hull_meV_per_atom": 31, "magnetic_order": "none"}, "notes_on_the_results": {"notes": ["Relaxing moves the nearest atoms: 8 O by 0.03 to 0.19 Å outwards.", "The crystal's gap in r²SCAN is 2.61 eV, and the vacancy leaves 2.0 holes in the valence band or near it. Electrons or holes crowd the band of so small a cell, and an estimate of that, 0.60 eV, has been taken off the energy. Even so, the vacancy's energy can lie 0.5 eV from a lone one's.", "Many real oxides, nitrides and halides trap a hole on one or two anions beside a cation's vacancy, and a functional without exact exchange tends to spread it. So such a vacancy's empty levels may lie much deeper in the gap, and nothing here shows that it is a shallow acceptor.", "A learned potential (PET-OMat) gave DFT its first guess, and found no other low minimum by pushing the atoms around this vacancy. Four further starting structures for DFT had a new bond between two of the vacancy's anions. Those gave no clearly lower form. Also relaxed: the same site from a starting structure with bonded anions, 0.74 eV higher (its largest move is O's 1.59 Å and its shortest new contact is O–O at 1.48 Å); the same site from a starting structure with bonded anions, 0.80 eV higher (its largest move is O's 0.93 Å and its shortest new contact is O–O at 1.47 Å); the same site from a starting structure with bonded anions, 0.97 eV higher (its largest move is O's 0.74 Å and its shortest new contact is O–O at 1.47 Å); the same site from a starting structure with bonded anions, 1.41 eV higher.", "The remaining notes are on the crystal's structure and ground state.", "Another structure of this formula, one from the Materials Project in space group P4mm, lies 10 meV per atom below the crystal."]}, "run_times": {"this_property": ["The learned potential PET-OMat, relaxations of a supercell with a vacancy (79 atoms, 1 defect position): 50 s on 16 vCPUs (Intel Xeon).", "r²SCAN relaxation in a fixed cell, 6 runs (2×2×2 k-mesh): from 23 s (80 atoms, 6 steps) to 93 s (79 atoms, 12 steps) on 16 vCPUs (AMD EPYC), summing to 6.3 min.", "r²SCAN single point, 13 runs (79 atoms): from 15 s (2×2×2 k-mesh) to 65 s (2×2×2 k-mesh, spin-polarised) on 16 vCPUs (AMD EPYC), summing to 11 min.", "r²SCAN single point, 2 runs (10 atoms): 6 s (128 k-points) and 6 s (4×4×4 k-mesh) on 4 vCPUs (AMD EPYC).", "Together these used 4.8 vCPU-hours.", "Its runs, timed or not, include those on the perfect crystal, but not any shared ones behind its element's energy."]}}